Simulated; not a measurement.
{"formula": "CaLa5N6", "space_group": "C2/m", "property": "plasma frequency and Fermi velocity", "method": {"name": "r²SCAN", "program": "The DFT code and BoltzTraP2 26.3.1", "known_error": "In our tests on 28 metals, its plasma frequencies missed the measured ones by 13% in the median and were mostly too high, most of all in the magnets Fe and FeSn, at 1.7 and 2.6 times the measured."}, "notes": ["BoltzTraP2 interpolated the bands from 2114 irreducible k-points. The sums over the Fermi surface are at 300 K, without spin–orbit coupling. The plasma frequency is Drude's, unscreened. All electrons are taken to have one mean free path λ, which isn't calculated. Correlations that make electrons heavier are left out.", "These are the figures of the magnetic order that is given, and can change much with that order."], "caution": "Some of these results are doubtful; see the notes after them.", "structure": {"cell": {"a": 6.343, "b": 11.305, "c": 6.341, "beta": 107.19}, "sites": [["Ca", "2a", 0, 0, 0], ["La", "2d", 0, 0.5, 0.5], ["La", "4g", 0, 0.3352, 0], ["La", "4h", 0, 0.1632, 0.5], ["N", "4i", 0.2549, 0, 0.7466], ["N", "8j", 0.2451, 0.3295, 0.7468]], "relaxed_in": "r²SCAN", "starting_structure": "a calculated one from the Alexandria database"}, "values": {"plasma_frequency_eV": 2.52, "rms_fermi_velocity_1e5_m_per_s": 4.77, "resistivity_times_mean_free_path_1e-16_ohm_m2": 39.2, "lowest_plasma_frequency_eV": 0.4, "highest_plasma_frequency_eV": 4.33, "resistivity_times_mean_free_path_along_best_axis_1e-16_ohm_m2": 13.7, "resistivity_times_mean_free_path_along_worst_axis_1e-16_ohm_m2": 626}, "ground_state": {"method": "r²SCAN", "program": "dft", "energy_above_hull_meV_per_atom": 49, "magnetic_order": "antiferromagnetic", "kind_of_order_is_decided_in_this_method": false}, "notes_on_the_results": {"notes": ["The plasma frequency is 4.33 eV along [10−1], 0.41 along [101] and 0.40 along b, with a root mean square of 2.52. On their own k-mesh, these sums have 0.19 states per eV and atom at the Fermi level.", "The resistivity times λ is 13.7 × 10⁻¹⁶ Ω m² along [10−1], 574 along [101] and 626 along b, with a harmonic mean of 39.2.", "Its free electrons move almost only along one direction. Such a metal often opens a gap by a Peierls distortion, which needs a larger cell or less symmetry than the relaxation allows.", "The remaining notes are on the crystal's structure and ground state.", "The magnetic order is undecided, since the lowest states are too close to rank with confidence. DFT often gives a metal weak moments that the real one lacks, so this one's may not be real.", "The ground state's Fermi level lies about 0.4 eV below a gap of about 0.4 eV, with 1 hole between them for every 12 atoms."]}, "run_times": {"this_property": ["r²SCAN single point with band energies, 9 runs (12 atoms, 432 k-points, spin-polarised): from 69 s (bands at 286 k-points) to 2.4 min (bands at 705 k-points) on 16 vCPUs, summing to 15 min.", "BoltzTraP2, band interpolation and Boltzmann transport, 4 runs (12 atoms): from 4 s (12 bands, 104 irreducible k-points) to 23 s (14 bands, 2,114 irreducible k-points) on 4 vCPUs (AMD EPYC), summing to 39 s.", "Together these used 4.1 vCPU-hours."]}}